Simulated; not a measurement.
{"formula": "Ag3NSeO3", "space_group": "R3c", "property": "vacancy", "of": {"defect": "Se vacancy", "charge": 0}, "method": {"name": "r²SCAN supercell, relaxed in a fixed cell", "program": "dft", "known_error": "In 25 pure metals the vacancy's energy was 0.3 eV from the measured one on average and up to 1.1 eV off, and five vacancies other than O's in compounds with a gap were 0.2 to 1.1 eV too low; no alloy or metallic compound was checked, and of magnetic compounds only two oxides, whose O vacancies were 0.3 and 0.9 eV too high."}, "notes": ["It is in a supercell of 64 atoms that repeats every 10.5 Å.", "In the compound the chemical potential of Se is at most its element's, and wherever it is lower, the vacancy costs less by as much.", "Only the neutral defect was calculated, though in a crystal with a gap a charged one may cost less.", "The remaining notes are on the crystal's structure and ground state.", "r²SCAN puts Cu's and Ag's filled d levels too high, so such a compound's gap is typically 0.8 to 1.5 eV too narrow, and can close."], "caution": "Some of these results are doubtful; see the notes after them.", "values": {"formation_energy_with_its_atom_put_in_its_element_eV": 1.09, "element_as": "trigonal Se (space group P3_121)", "change_of_net_moment_muB": 0.0}, "structure": {"cell": {"a": 8.462, "c": 11.555}, "sites": [["Ag", "18b", 0.0609, 0.2614, 0], ["N", "6a", 0, 0, 0.068], ["Se", "6a", 0, 0, 0.2174], ["O", "18b", 0.0733, 0.2086, 0.2726]], "relaxed_in": "r²SCAN", "starting_structure": "a measured one from the Crystallography Open Database"}, "ground_state": {"method": "r²SCAN", "program": "dft", "energy_above_hull_meV_per_atom": 327, "magnetic_order": "none"}, "notes_on_the_results": {"notes": ["Those differ slightly, which adds to the error of any difference between the runs, and can by itself fail a check.", "With no atom moved, it would take 11.41 eV in a run without spin, and perhaps far less with spin.", "Relaxing moves the nearest atoms: 3 O by 0.25 Å inwards; 1 N by 1.03 Å inwards. That counts only the distance from the site, and the whole move is up to 2.42 Å. The distances that shorten by 0.4 Å or more, to under 3.6 Å, are 3 N–O from 2.83 to 1.26 Å, 3 Ag–Ag from 3.47 to 2.74 Å, 3 Ag–N from 4.31 to 3.12 Å, 3 Ag–N from 5.38 to 3.36 Å, 3 O–O from 2.69 to 2.18 Å and 1 N–N from 5.78 to 3.28 Å.", "The crystal's gap in r²SCAN is 0.94 eV, and the vacancy leaves 2.0 electrons in it, about 0.3 eV above the valence band.", "A learned potential (PET-OMat) gave DFT its first guess. It also pushed the atoms around this vacancy to look for other minima, and the lowest that it reached in that way led DFT to the form that counts. Such a search can miss a still lower one. Five further starting structures for DFT had a new bond or two between the vacancy's anions, or one anion moved into the empty site. Those gave no clearly lower form. Also relaxed: the same site from a starting structure with bonded anions, 0.62 eV higher (its largest move is Ag's 1.65 Å and its shortest new contact is N–O at 1.25 Å); the same site from a starting structure with bonded anions, 2.66 eV higher (its largest move is Ag's 1.59 Å, its shortest new contact is N–O at 1.15 Å and its highest filled level lies about 0.3 eV above the valence band); the same site from the undistorted crystal, 6.31 eV higher (its largest move is Ag's 1.43 Å and its shortest new contact is Ag–O at 2.21 Å)."]}, "run_times": {"this_property": ["The learned potential PET-OMat, relaxations of a supercell with a vacancy (63 atoms, 1 defect position): 3.0 min on 16 vCPUs (AMD EPYC).", "r²SCAN relaxation in a fixed cell, 9 runs (3×3×3 k-mesh): from 50 s (63 atoms, 7 steps) to 7.2 min (63 atoms, 30 steps) on 16 vCPUs (AMD EPYC), summing to 32 min.", "r²SCAN single point, 17 runs (63 atoms): from 38 s (3×3×3 k-mesh) to 3.5 min (3×3×3 k-mesh, spin-polarised) on 16 vCPUs (AMD EPYC), summing to 31 min.", "r²SCAN single point (16 atoms, 108 k-points): 15 s on 4 vCPUs (AMD EPYC).", "r²SCAN single point (63 atoms, 3×3×3 k-mesh, spin-polarised): 13 min on 16 vCPUs (AMD EPYC).", "Together these used 21 vCPU-hours.", "Its runs, timed or not, include those on the perfect crystal, but not any shared ones behind its element's energy."]}}